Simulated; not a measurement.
{"material": "amorphous Si₆₃Al₂₈B₉ oxynitride with 37% N", "nominal_atomic_percent": {"Al": 11.06, "B": 3.55, "N": 22.38, "O": 38.12, "Si": 24.88}, "how_its_cells_were_made": "The learned potential PET-MAD-S 1.6 cooled 6 melts of about 99 atoms (starting temperature 3900 to 4300 K) at 110 to 120 K/ps, with its pressure corrected to DFT's, to 45% of their starting temperature, and then to 300 K in a few ps. VASP, in r²SCAN+rVV10 without spin, then relaxed each glass's atoms and volume at 0 K. Springs kept the hot anions from pairing. So fast a quench leaves more disorder than a real glass has, and the composition may really crystallise or unmix.", "caution": "Some of these results are doubtful; see the notes after them.", "cell": "Number 3 of 6. One cell's values scatter about the glass's.", "atoms_in_the_cell": {"Al": 11, "B": 3, "N": 22, "O": 38, "Si": 25}, "structure": {"method": "A learned potential's quench, last relaxed in r²SCAN+rVV10 by our DFT code.", "cubic_cell_side_angstrom": 10.566, "positions_angstrom": {"Al": [[7.11, 0.38, 6.5], [5.13, 2.65, 6.28], [6.3, 1.16, 3.62], [8.71, 6.27, 6.33], [0.66, 0.58, 9.71], [8.67, 7.7, 2.69], [7.72, 3.18, 5.66], [0.34, 3.03, 1.56], [8.96, 0.65, 1.96], [8.38, 6.83, 9.01], [6.05, 4.8, 8.36]], "B": [[1.81, 8.54, 4.07], [4.5, 9.53, 6.77], [6.01, 7.0, 1.85]], "N": [[7.21, 0.92, 8.32], [10.33, 9.52, 9.96], [4.19, 3.23, 1.7], [7.06, 6.35, 5.52], [6.75, 6.23, 9.6], [2.85, 3.28, 9.72], [9.71, 6.18, 2.36], [9.97, 5.83, 5.13], [6.46, 1.8, 5.34], [8.96, 0.35, 5.85], [0.68, 4.58, 0.59], [5.13, 8.22, 6.7], [8.1, 4.29, 3.88], [5.23, 5.82, 1.4], [6.99, 9.41, 5.4], [9.3, 2.93, 6.61], [5.65, 3.92, 9.92], [4.58, 1.5, 9.62], [0.53, 3.88, 3.34], [6.97, 6.93, 2.89], [3.53, 2.1, 7.0], [2.18, 9.52, 3.34]], "O": [[3.19, 9.91, 6.46], [9.94, 1.05, 8.36], [5.95, 8.07, 1.02], [8.66, 3.08, 9.31], [2.22, 1.47, 2.2], [3.08, 2.96, 4.15], [2.02, 5.77, 9.21], [1.88, 9.98, 0.65], [8.07, 7.64, 7.32], [0.99, 1.06, 6.19], [6.69, 2.34, 2.4], [2.98, 5.26, 3.03], [0.48, 6.77, 7.21], [6.44, 3.7, 6.95], [5.27, 0.01, 7.3], [9.16, 2.51, 1.98], [8.65, 9.08, 1.52], [1.83, 8.34, 9.14], [7.87, 0.25, 3.34], [10.55, 0.24, 2.41], [0.45, 1.88, 0.21], [4.61, 0.93, 3.31], [0.5, 3.84, 8.45], [2.08, 0.79, 8.51], [8.77, 5.28, 7.86], [5.64, 9.65, 9.75], [9.69, 6.59, 10.12], [7.75, 8.49, 9.67], [1.04, 7.42, 0.97], [9.27, 8.61, 4.08], [1.53, 7.57, 4.86], [7.61, 4.51, 1.16], [4.82, 5.54, 7.44], [4.58, 7.53, 9.2], [1.94, 5.04, 5.43], [2.85, 7.15, 7.16], [8.41, 0.56, 0.09], [5.45, 4.75, 3.82]], "Si": [[2.45, 0.77, 6.8], [6.34, 5.12, 0.3], [5.7, 0.41, 8.92], [2.06, 4.27, 3.99], [4.43, 4.79, 2.48], [4.39, 3.02, 10.55], [4.37, 7.04, 7.66], [6.82, 5.66, 4.01], [7.84, 3.42, 2.32], [9.99, 1.35, 6.62], [1.48, 4.32, 9.7], [8.45, 9.85, 4.65], [8.79, 9.41, 10.52], [3.25, 2.02, 8.7], [10.55, 6.12, 0.88], [9.5, 3.81, 8.07], [3.59, 2.07, 2.84], [6.75, 7.93, 6.16], [5.98, 8.02, 9.96], [1.71, 7.01, 8.26], [9.83, 5.04, 3.64], [1.55, 10.53, 2.2], [0.92, 6.29, 5.68], [8.51, 1.47, 9.2], [1.1, 8.67, 10.55]]}}, "density": {"method": "The volume that VASP's r²SCAN+rVV10 gave after the learned potential's quench.", "known_error": "It was 4% from the measured density (root mean square) in 45 oxide glasses and dense films.", "g_per_cm3": 2.74}, "thermal_conductivity": {"method": "Calculated by the harmonic theory of Allen and Feldman, in r²SCAN+rVV10 without spin, by our plane-wave PAW DFT code. That relaxed the cell's atoms again at its volume, to 0.003 eV/Å, and found its force constants by perturbation theory, at 500 eV and Γ. They were interpolated to 4×4×4 wavevectors, with the long-ranged forces of the Born charges. A mode's diffusivity sums its couplings to the others by the heat flux, and we gave that sum's delta function a Gaussian's standard deviation of 1.7 meV, which is four spacings of the lower half of the modes. The modes have Bose–Einstein statistics, and the structure is frozen at every temperature. Anharmonicity, the long free paths of sound waves, any electrons' heat and a film's interfaces are left out.", "known_error": "It usually reads low, and it failed its check on films. For about 55 bulk oxide glasses at room temperature, it gave a median 0.8 of the measured value, and 0.65 to 1.1 for eight in ten. About a quarter of those were measured as diffusivities, which we multiplied by our own heat capacities. For 19 oxide and nitride films the median was 0.8 too, but that range was 0.5 to 1.6, and it predicted the changes between one laboratory's films no better than assuming none. In–Zn and In–Ga–Zn oxides read 0.45 to 0.75, and no oxide of Hf or Zr could be checked. Other temperatures are nearly unchecked, and the cold values can be much lower still, as Si₃N₄'s was at 100 K.", "at_300_k_w_per_m_k": 1.09, "along_x_y_and_z_at_300_k_w_per_m_k": [1.09, 1.19, 0.987], "by_temperature_w_per_m_k": {"100 K": 0.442, "150 K": 0.678, "200 K": 0.856, "250 K": 0.988, "300 K": 1.09, "400 K": 1.22, "500 K": 1.31, "600 K": 1.36}}, "dielectric_response": {"method": "Perturbation theory in r²SCAN+rVV10 by our DFT code, on a shifted 2×2×2 mesh, with the ions' part from the harmonic modes at Γ. One soft mode can dominate that part in a cell.", "known_error": "These weren't themselves checked against measurements. In 356 oxide cells both constants were a median 2% above those of a method in VASP, whose static constant erred by about 25% against measured oxides. That one was 1.6 to 1.8 times too high for five of nine films with much La or Zr, and only 0.4 to 0.6 of the four highest measured constants, those of Nb₂O₅, SrTa₂O₆, LaLuO₃ and a bismuth borate.", "electronic_dielectric_constant": 2.97, "static_dielectric_constant": 6.82, "mean_born_charges_e": {"Al": 2.77, "B": 2.05, "N": -2.13, "O": -1.83, "Si": 3.2}}, "notes_on_the_results": {"caution": ["In this cell, as last relaxed in r²SCAN+rVV10 by our DFT code, boron has only two neighbours within 2 Å at 1 of 3 sites. The learned potential's fast quench often leaves such atoms, which a real glass needn't have. In r²SCAN+rVV10, cells with them typically have a harmonic mode at 1,800 to 2,100 cm⁻¹, which cells without them lack."]}, "run_times": ["r²SCAN+rVV10 relaxation, perturbation theory with a field and Allen–Feldman sums in our DFT code (99 atoms): 269 s on 16 vCPUs (AMD EPYC)."]}